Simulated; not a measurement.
{"formula": "Lu4SiSe3", "space_group": "I4/mmm", "property": "relaxed structure and formation energy", "method": {"name": "r²SCAN", "program": "dft", "known_error": "On compounds other than oxides and halides in our tests, it missed measured formation enthalpies by 0.06 eV per atom and volumes by 1.6% on average. Its competing phases and elements may have used any of our builds. Put on one zero, their energies agreed within 0.13 meV per atom in nine of ten, but about one magnetic run in fifty ended in another state."}, "notes": ["A learned potential took the relaxation's first steps, and DFT finished it. No distortion of lower symmetry was looked for, except any that an order of spins or orbitals brings, so the crystal may be unstable against one.", "The hull is built from a list of measured and predicted phases of these elements, in the same method. Most of those were relaxed by a learned potential and then loosely by DFT, which in a few left the potential's cell as it was.", "The states at the Fermi level are averaged over about 0.1 eV.", "A label such as Lu1 counts that element's sites, in the structure's order.", "The formation energy is relative to hcp Lu (ferromagnetic in r²SCAN, unlike the real metal; the moments lower that metal by about 25 meV per Lu atom), diamond Si and trigonal Se.", "Our list of phases has no other structure of this formula, so none was compared."], "values": {"formation_energy_eV_per_atom": -1.655, "energy_above_hull_meV_per_atom": 0, "cohesive_energy_eV_per_atom": 5.35, "band_gap_eV": 0.0, "states_at_fermi_level_per_eV_per_atom": 0.3, "unenhanced_sommerfeld_coefficient_mJ_per_K2_per_mol_of_atoms": 0.7, "density_g_per_cm3": 8.93, "volume_Å3_per_atom": 22.43, "magnetic_order": "none", "dimensions_of_bonding": 3, "is_polar": false, "nearest_neighbours_Å": {"Lu–Si": 2.7, "Lu–Se": 2.81}, "neighbours": {"Lu1": "2 Si at 2.81 Å and 4 Se (2 at 2.81 and 2 at 2.84 Å)", "Lu2": "1 Si at 2.70 Å and 5 Se (4 at 2.82 and 1 at 2.97 Å)", "Si": "6 Lu (2 at 2.70 and 4 at 2.81 Å) [octahedron]", "Se1": "6 Lu (4 at 2.81 and 2 at 2.97 Å)", "Se2": "6 Lu (4 at 2.82 and 2 at 2.84 Å)"}, "shortest_distances_of_other_pairs_Å": {"Lu–Lu": 3.9}, "lowest_mixture_of_other_formulas": [{"formula": "Lu5SiSe5", "space_group": "C2/m", "share_of_atoms": 0.825, "formation_energy_eV_per_atom": -1.84, "structure_is_by_analogy": true}, {"formula": "Lu5Si3", "space_group": "P6_3/mcm", "share_of_atoms": 0.133, "formation_energy_eV_per_atom": -0.762, "structure_is_from": "the Materials Project"}, {"formula": "Lu", "share_of_atoms": 0.042}], "energy_above_that_mixture_meV_per_atom": -36}, "structure": {"cell": {"a": 5.624, "c": 11.349}, "sites": [["Lu", "4c", 0, 0.5, 0], ["Lu", "4e", 0, 0, 0.2382], ["Si", "2a", 0, 0, 0], ["Se", "2b", 0, 0, 0.5], ["Se", "4d", 0, 0.5, 0.25]], "relaxed_in": "r²SCAN", "before_relaxation": {"source": "a calculated one, made by putting other elements into a structure from the Materials Project or the Crystallography Open Database and relaxing it with the learned potential PET-OMat", "space_group": "I4/mmm", "cell": {"a": 5.65, "c": 11.388}, "sites": [["Lu", "4c", 0, 0.5, 0], ["Lu", "4e", 0, 0, 0.2386], ["Si", "2a", 0, 0, 0], ["Se", "2b", 0, 0, 0.5], ["Se", "4d", 0, 0.5, 0.25]]}}, "notes_on_the_results": {"notes": ["Through its 4 Se, Lu1 shares edges with 4 Lu, and corners with 12 Lu (Lu–Se–Lu 87 to 180°). Through its 5 Se, Lu2 shares edges with 8 Lu, and corners with 9 Lu (Lu–Se–Lu 87 to 180°). That count leaves out Si.", "The relaxed crystal is itself among the listed phases, one from OQMD.", "No lower state came from starting with parallel spins."]}, "run_times": {"relaxation_and_ground_state": ["r²SCAN single point, 5 runs (8 atoms): from 8 s (200 k-points, light settings) to 20 s (600 k-points) on 4 vCPUs (Intel Xeon), summing to 71 s.", "r²SCAN relaxation (8 atoms, 200 k-points, 4 steps): 19 s on 4 vCPUs (Intel Xeon).", "r²SCAN relaxation (8 atoms, 600 k-points, 3 steps): 15 s on 16 vCPUs (Intel Xeon).", "r²SCAN single point with band energies (8 atoms, 245 k-points, bands at 114 k-points): 31 s on 4 vCPUs (Intel Xeon).", "Together these used 12 vCPU-minutes."]}}